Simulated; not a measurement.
{"formula": "Ni4Rh2Cu3", "space_group": "C2/m", "property": "electric field gradients and quadrupole couplings", "method": {"name": "r²SCAN", "program": "our DFT code", "known_error": "In our tests on 74 crystals, none a known magnet or with a U, 83 quadrupole couplings lay typically 10% from the measured ones, but small ones can be far off, and in four salts with nearly degenerate d orbitals Fe's Mössbauer splittings were mostly 1.6 to 3 times too large."}, "notes": ["The gradients are for atoms at rest. Vzz is the tensor's principal value of largest size. A coupling is the size of eQVzz/h, for the isotope's tabulated quadrupole moment Q (Stone, IAEA, INDC(NDS)-0833, 2021). A site's number counts its element's sites in the structure's order.", "The gradients are those of the magnetic state, whose order, uneven filling of the orbitals or slight distortion can give a site a gradient or an asymmetry that the structure's symmetry forbids. Where it makes a site's atoms differ, the largest is given. An NQR line leaves out the hyperfine field of that order, which would split it.", "The remaining notes are on the crystal's structure and ground state.", "r²SCAN can give a metal moments that are too large, or that the real one lacks, and can choose the wrong order."], "caution": "Some of these results are doubtful; see the notes after them.", "structure": {"cell": {"a": 10.85, "b": 3.58, "c": 5.721, "beta": 108.81}, "sites": [["Ni", "4i", 0.2226, 0, 0.3311], ["Ni", "4i", 0.3286, 0, 0.0021], ["Rh", "4i", 0.4414, 0, 0.6707], ["Cu", "2a", 0, 0, 0], ["Cu", "4i", 0.1155, 0, 0.6723]], "relaxed_in": "r²SCAN", "starting_structure": "a calculated one from the Alexandria database"}, "values": {"sites": {"Ni1": {"Vzz_1e21_V_per_m2": -1.23, "asymmetry": 0.12, "isotope": "61Ni", "quadrupole_coupling_size_MHz": 4.8, "highest_NQR_line_MHz": 2.4}, "Ni2": {"Vzz_1e21_V_per_m2": -2.94, "asymmetry": 0.17, "isotope": "61Ni", "quadrupole_coupling_size_MHz": 11.5, "highest_NQR_line_MHz": 5.79}, "Rh": {"Vzz_1e21_V_per_m2": -2.08, "asymmetry": 0.44}, "Cu1": {"Vzz_1e21_V_per_m2": 1.62, "asymmetry": 0.22, "Vzz_axis": "along a", "isotope": "63Cu", "quadrupole_coupling_size_MHz": 8.6, "highest_NQR_line_MHz": 4.33}, "Cu2": {"Vzz_1e21_V_per_m2": 0.76, "asymmetry": 0.74, "Vzz_axis": "at 20° to its shortest bond (to Ni)", "isotope": "63Cu", "quadrupole_coupling_size_MHz": 4.07, "highest_NQR_line_MHz": 2.21}}}, "ground_state": {"method": "r²SCAN", "program": "our DFT code", "energy_above_hull_meV_per_atom": 60, "magnetic_order": "ferromagnetic"}, "notes_on_the_results": {"notes": ["By Löwdin's projections, Cu1's d orbitals hold 9.70 electrons, and dxy + dx²−y² − (dxz + dyz)/2 − dz² is −0.03, with z along the axis of Vzz; Cu2's d orbitals hold 9.72 electrons, and dxy + dx²−y² − (dxz + dyz)/2 − dz² is 0.00, with z along the axis of Vzz. These counts move charge from anions to cations, so they compare only between sites with like neighbours, and to about 0.03 electron. A positive imbalance makes Vzz more positive, but uneven p orbitals, which aren't counted, often outweigh it.", "The gradient at Ni1 and Ni2 is less sure than the known error says. In our repeats of gradients over 0.3 × 10²¹ V/m² that passed our other checks, our DFT code's and VASP's sizes differed by over a quarter at 17 of 48 sites of Ni and 12 of 44 of Ir, against 4% of all others.", "At Ni1, Ni2 and Rh, a coarser mesh of k-points may change the gradient by up to a quarter, or by 0.04 × 10²¹ V/m² where it is small.", "The remaining notes are on the crystal's structure and ground state.", "The ground state leaves out spin–orbit coupling, which is strong on Rh, and can change or remove the moments, and with them the order and any gap."]}, "run_times": {"this_property": ["Our DFT code, r²SCAN single point with electric field gradients, 2 runs (9 atoms, spin-polarised): 73 s (1,760 k-points) and 3.1 min (4,200 k-points) on 16 vCPUs (AMD EPYC).", "Our DFT code, r²SCAN single point (9 atoms, 972 k-points, spin-polarised): 48 s on 16 vCPUs (AMD EPYC).", "Together these used 83 vCPU-minutes."]}}